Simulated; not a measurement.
{"formula": "SrCa3Sn12", "space_group": "P4/mmm", "property": "optical response and colour of a metal", "method": {"name": "r²SCAN", "program": "dft", "known_error": "In our tests on 21 metals, its reflectance near 633 nm missed the measured one by 4 percentage points in the median, but by 19 to 28 in copper, TiN and AuAl₂, and in an earlier test by 38 in VN."}, "notes": ["The spectrum is that of independent particles, without local fields or spin–orbit coupling. The free electrons' damping isn't calculated, but taken as 0.1 eV. The transitions between bands are smeared by 0.1 eV, and their lifetimes, which would smooth peaks and dips, are left out.", "A reflectance is a flat surface's at normal incidence, and the colour is that of its mirror reflection in daylight. They and ε are means over polarisations. The film is free-standing and has that mean ε, and the sunlight is AM1.5G. The sphere is far smaller than the wavelength, and a value for a range is a mean over photon energy.", "The lowest plasmon is taken as the first energy at which ε₁ rises through zero with an ε₂ under 2, or under 5 if that zero is sharp. The strongest peak of energy loss can lie far higher. Over 8 eV ε₁ often grazes zero, so the plasmon can be many eV wide, and another zero could have counted. Its energy hasn't been tested against measurement.", "The remaining notes are on the crystal's structure and ground state.", "r²SCAN puts grey tin, the reference for Sn, about 0.1 eV per atom too far below white tin, the metal (against the real difference in Mehl et al., arXiv:2010.07168). So a metal's formation energy can be about 0.1 eV too high for each Sn atom, as our fit to measured intermetallics also finds, with a wide scatter. That changes its energy above the hull only where elemental Sn is a competing phase."], "structure": {"cell": {"a": 4.766, "c": 19.052}, "sites": [["Sr", "1a", 0, 0, 0], ["Ca", "1b", 0, 0, 0.5], ["Ca", "2g", 0, 0, 0.2525], ["Sn", "1c", 0.5, 0.5, 0], ["Sn", "1d", 0.5, 0.5, 0.5], ["Sn", "2h", 0.5, 0.5, 0.2526], ["Sn", "4i", 0, 0.5, 0.1294], ["Sn", "4i", 0, 0.5, 0.3763]], "relaxed_in": "r²SCAN", "starting_structure": "a calculated one from the Alexandria database"}, "values": {"unscreened_plasma_energy_of_free_electrons_eV": 4.86, "polarisation_of_plasmon_and_onset": "none, as they are those of the mean ε", "lowest_plasmon_eV": 13.16, "interband_onset_eV": null, "reflectance_percent": {"450 nm": 80, "550 nm": 85, "633 nm": 84, "650 nm": 83}, "permittivity_at_633_nm": {"ε1": -32, "ε2": 20}, "interband_ε2": {"0.5 eV": 196, "0.75 eV": 135, "1 eV": 86, "1.25 eV": 47, "1.5 eV": 39, "2 eV": 19, "3 eV": 6.2, "5 eV": 5.0}, "plasmonic_quality_−ε1/ε2_at_633_nm": 1.6, "colour_CIELAB": {"L*": 94, "a*": -1, "b*": 3, "C*": 3}, "sunlight_absorbed_by_an_opaque_piece_percent": 17, "daylight_through_a_10_nm_film_percent": 18, "width_of_hyperbolic_range_eV": 0.0, "absorption_of_a_small_sphere_in_water_um2_per_um3": {"400 to 700 nm": 8.9, "700 to 1350 nm": 1.7}, "mean_interband_ε2_from_800_to_2500_nm": 92}, "ground_state": {"method": "r²SCAN", "program": "dft", "energy_above_hull_meV_per_atom": 61, "magnetic_order": "none"}, "notes_on_the_results": {"notes": ["The free electrons' plasma energy is 4.86 eV (4.9 across c and 4.8 along c). With the transitions between bands, the lowest plasmon lies at 13.16 eV, where the mean ε₁ rises through zero and ε₂, with the free electrons' part, is 0.18.", "Up to 8 eV, the mean ε₂ of the transitions between bands has a local peak of 5.8 at 5.3 eV. It is already over 1 at 0.3 eV, the lowest energy that is looked at, so no onset is given. A clear window, in which it stays under 1 just above the plasmon, is looked for only where the plasmon lies under 5 eV.", "The absorption of a small sphere of it in water has no strong, clear peak between 0.5 and 5 eV, but rises to 106 μm² per μm³ by 5 eV. The sphere's plasmon needs ε₁ near −3.5 and a small ε₂."]}, "run_times": {"this_property": ["r²SCAN single point with independent-particle optics (16 atoms, 243 k-points, 244 bands, k·p interpolation between the k-points): 86 s on 16 vCPUs (Intel Xeon)."]}}